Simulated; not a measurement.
{"formula": "CeCr2B6", "space_group": "Immm", "property": "plasma frequency and Fermi velocity", "method": {"name": "r²SCAN", "program": "The DFT code and BoltzTraP2 26.3.1", "known_error": "In our tests on 28 metals, its plasma frequencies missed the measured ones by 13% in the median and were mostly too high, most of all in the magnets Fe and FeSn, at 1.7 and 2.6 times the measured."}, "notes": ["BoltzTraP2 interpolated the bands from 1031 irreducible k-points. The sums over the Fermi surface are at 300 K, without spin–orbit coupling. The plasma frequency is Drude's, unscreened. All electrons are taken to have one mean free path λ, which isn't calculated. Correlations that make electrons heavier are left out.", "Where Ce's 4f states lie at the Fermi level, their correlation can make the real velocity and plasma frequency far lower.", "The remaining notes are on the crystal's structure and ground state.", "r²SCAN leaves the 4f electron of trivalent Ce at the Fermi level, which can make an insulator a metal. A partly filled 4f shell has several states in r²SCAN, and a calculation can end in one that is up to 0.1 eV per atom above the lowest."], "values": {"plasma_frequency_eV": 2.81, "rms_fermi_velocity_1e5_m_per_s": 2.96, "resistivity_times_mean_free_path_1e-16_ohm_m2": 20.4, "lowest_plasma_frequency_eV": 2.59, "highest_plasma_frequency_eV": 3.19, "resistivity_times_mean_free_path_along_best_axis_1e-16_ohm_m2": 16.5, "resistivity_times_mean_free_path_along_worst_axis_1e-16_ohm_m2": 23.2}, "structure": {"cell": {"a": 3.061, "b": 6.516, "c": 8.306}, "sites": [["Ce", "2a", 0, 0, 0], ["Cr", "4j", 0.5, 0, 0.3454], ["B", "4h", 0, 0.1418, 0.5], ["B", "8l", 0, 0.2367, 0.3034]], "relaxed_in": "r²SCAN", "starting_structure": "a calculated one from the Materials Project"}, "ground_state": {"method": "r²SCAN", "program": "dft", "energy_above_hull_meV_per_atom": 0, "magnetic_order": "none"}, "notes_on_the_results": {"notes": ["The plasma frequency is 3.19 eV along a, 2.61 along c and 2.59 along b, with a root mean square of 2.81.", "The resistivity times λ is 16.5 × 10⁻¹⁶ Ω m² along a, 23.2 along c and 23.2 along b, with a harmonic mean of 20.4."]}, "run_times": {"this_property": ["r²SCAN single point with band energies (9 atoms, 640 k-points, bands at 154 k-points): 15 s on 4 vCPUs (AMD EPYC).", "r²SCAN single point with band energies, 4 runs (9 atoms, 640 k-points): from 11 s (bands at 320 k-points) to 15 s (bands at 1,031 k-points) on 16 vCPUs (AMD EPYC), summing to 51 s.", "BoltzTraP2, band interpolation and Boltzmann transport, 3 runs (9 atoms, 4 bands): from 3 s (154 irreducible k-points) to 7 s (1,031 irreducible k-points) on 4 vCPUs (Intel Xeon), summing to 15 s.", "Together these used 16 vCPU-minutes."]}}